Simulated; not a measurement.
{"formula": "HfAg", "space_group": "P4/nmm", "property": "relaxed structure and ground state", "method": {"name": "r²SCAN+rVV10", "program": "dft", "spin_orbit_shift_from": {"band gap": "r²SCAN+rVV10+SOC", "formation energy": "r²SCAN+rVV10+SOC"}, "in_general": "The crystal is relaxed with density functional theory in a plane-wave PAW code, using r²SCAN+rVV10, with spin. That is r²SCAN, a meta-GGA functional, with the nonlocal rVV10 term for dispersion forces. DFT starts from a learned potential's guess (PET-MAD or PET-OMat) where that lies near the starting structure, and from the starting structure too where the guess goes far. A few collinear magnetic orders are tried wherever a moment survives, and the relaxation keeps the starting symmetry unless such an order lowers it. All this is at 0 K, for perfectly ordered crystals, without zero-point energy, spin–orbit coupling or a Hubbard U.", "caveats": ["In tests, the formation energies of hafnium's oxides and nitrides differed by up to 0.07 eV per atom between programs that used the same functional."]}, "structure": {"origin_choice": 2, "cell": {"a": 3.41, "c": 6.555}, "sites": [["Hf", "2c", 0.25, 0.25, 0.1419], ["Ag", "2c", 0.25, 0.25, 0.6142]], "relaxed_in": "r²SCAN+rVV10", "starting_structure": "a calculated one from the Materials Project", "before_relaxation": {"space_group": "P4/nmm", "origin_choice": 2, "cell": {"a": 3.422, "c": 6.572}, "sites": [["Hf", "2c", 0.25, 0.25, 0.1415], ["Ag", "2c", 0.25, 0.25, 0.6159]]}}, "values": {"volume_Å3_per_atom": 19.05, "density_g_per_cm3": 12.48, "formation_energy_eV_per_atom": -0.117, "cohesive_energy_eV_per_atom": 5.05, "band_gap_eV": 0.0, "formation_energy_with_spin_orbit_eV_per_atom": -0.118, "band_gap_with_spin_orbit_eV": 0.0, "magnetic_order": "none"}, "notes_on_the_results": {"notes": ["Relaxed HfAg: space group P4/nmm, 4 atoms in the primitive cell, 19.05 Å³ per atom, 12.48 g/cm³", "Neighbours: Hf has 6 Ag (4 at 2.89, 1 at 3.10 and 1 at 3.46 Å) and 8 Hf (4 at 3.05 and 4 at 3.41 Å). Ag has 4 Ag at 2.84 Å and 6 Hf (4 at 2.89, 1 at 3.10 and 1 at 3.46 Å) [4 more Ag at 3.41 Å].", "Formation energy: −0.117 eV per atom, from hcp Hf (space group P6_3/mmc) and fcc Ag (space group Fm-3m).", "Magnetism: no moments. No lower state came from starting with parallel spins.", "Band gap (r²SCAN+rVV10): none, so it is a metal. The density of states at the Fermi level, averaged over about 0.1 eV, is 0.53 per eV per atom.", "In r²SCAN+rVV10 it is a metal with spin–orbit coupling and without it. The coupling hardly changes the density of states at the Fermi level.", "In r²SCAN+rVV10 the coupling lowers the formation energy by 0.001 eV per atom, to −0.118."]}, "run_times": {"this_calculation": ["r²SCAN+rVV10 single point, 4 runs (4 atoms): from 6 s (128 k-points, spin-polarised) to 10 s (400 k-points, spin-polarised, light settings) on 4 vCPUs, summing to 31 s.", "r²SCAN+rVV10 relaxation (4 atoms, 486 k-points, 6 steps): 10 s on 4 vCPUs (AMD EPYC).", "r²SCAN+rVV10 relaxation (4 atoms, 2,744 k-points, 6 steps): 14 s on 16 vCPUs (Intel Xeon).", "r²SCAN+rVV10 single point with band energies (4 atoms, 576 k-points, bands at 270 k-points): 12 s on 4 vCPUs (AMD EPYC).", "r²SCAN+rVV10 single point with density of states (4 atoms, 1,728 k-points): 17 s on 4 vCPUs (AMD EPYC).", "r²SCAN+rVV10+SOC single point with density of states (4 atoms, 1,728 k-points): 14 s on 16 vCPUs (AMD EPYC).", "Together these used 12 vCPU-minutes."]}}